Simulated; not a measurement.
{"formula": "Ni4AuGa3", "space_group": "P4/mmm", "property": "electric field gradients and quadrupole couplings", "method": {"name": "r²SCAN", "program": "our DFT code", "known_error": "These runs use's own PAW data, which differ from the ground state's."}, "notes": ["The gradients are for atoms at rest. Vzz is the tensor's principal value of largest size. A coupling is the size of eQVzz/h, for the isotope's tabulated quadrupole moment Q (Stone, IAEA, INDC(NDS)-0833, 2021). A site's number counts its element's sites in the structure's order.", "Spin–orbit coupling is left out, which can move the gradients at and beside Au. In our tests it moved some heavy elements' by next to nothing, and Bi's in Bi₂Se₃ by over half."], "caution": "Some of these results are doubtful; see the notes after them.", "values": {"sites": {"Ni": {"Vzz_1e21_V_per_m2": -2.67, "asymmetry": 0.22, "isotope": "61Ni", "quadrupole_coupling_size_MHz": 10.5, "highest_NQR_line_MHz": 5.27}, "Au": {"Vzz_1e21_V_per_m2": -9.57, "asymmetry": 0.0, "Vzz_axis": "along c", "isotope": "197Au", "quadrupole_coupling_size_MHz": 127, "highest_NQR_line_MHz": 63.3}, "Ga1": {"Vzz_1e21_V_per_m2": -1.07, "asymmetry": 0.0, "isotope": "69Ga", "quadrupole_coupling_size_MHz": 4.41, "highest_NQR_line_MHz": 2.2}, "Ga2": {"Vzz_1e21_V_per_m2": -0.33, "asymmetry": 0.0, "isotope": "69Ga", "quadrupole_coupling_size_MHz": 1.37, "highest_NQR_line_MHz": 0.687}, "Ga3": {"Vzz_1e21_V_per_m2": -0.12, "asymmetry": 0.0, "isotope": "69Ga", "quadrupole_coupling_size_MHz": 0.513, "highest_NQR_line_MHz": 0.257}}}, "structure": {"cell": {"a": 3.942, "c": 6.405}, "sites": [["Ni", "4i", 0, 0.5, 0.2724], ["Au", "1a", 0, 0, 0], ["Ga", "1b", 0, 0, 0.5], ["Ga", "1c", 0.5, 0.5, 0], ["Ga", "1d", 0.5, 0.5, 0.5]], "relaxed_in": "r²SCAN", "starting_structure": "a calculated one from the Alexandria database"}, "ground_state": {"method": "r²SCAN", "program": "our DFT code", "energy_above_hull_meV_per_atom": 56, "magnetic_order": "none"}, "notes_on_the_results": {"notes": ["By Löwdin's projections in our DFT code, Au's d orbitals hold 9.61 electrons, and dxy + dx²−y² − (dxz + dyz)/2 − dz² is −0.02, with z along the axis of Vzz. These counts move charge from anions to cations, so they compare only between sites with like neighbours, and to about 0.03 electron. A positive imbalance makes Vzz more positive, but uneven p orbitals, which aren't counted, often outweigh it.", "The gradient at Au is less sure than the known error says. Those of linear gold(I) were 11 to 38% too small, and those of square-planar gold(III) up to 1.9 mm/s off, most of all where the measured one is near zero.", "The gradient at Ni is less sure than the known error says. In our repeats of gradients over 0.3 × 10²¹ V/m² that passed our other checks, our DFT code's and VASP's sizes differed by over a quarter at 17 of 48 sites of Ni, against 4% of the sites of most other elements.", "At Ni, Ga1, Ga2 and Ga3, a coarser mesh of k-points may change the gradient by up to a quarter, or by 0.04 × 10²¹ V/m² where it is small."]}, "run_times": {"this_property": ["Our DFT code, r²SCAN single point with electric field gradients (8 atoms, 4,046 k-points): 52 s on 4 vCPUs (Intel Xeon).", "Our DFT code, r²SCAN single point with electric field gradients on a coarser k-mesh as a check (8 atoms, 1,792 k-points): 49 s on 4 vCPUs (Intel Xeon).", "Our DFT code, r²SCAN single point (8 atoms, 968 k-points): 30 s on 4 vCPUs (AMD EPYC).", "Together these used 8.7 vCPU-minutes."]}}